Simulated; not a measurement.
{"formula": "Sr3Fe2O6", "space_group": "I4/mmm", "property": "lattice thermal conductivity", "of": {"temperature_K": 300}, "method": {"name": "the phonons' Boltzmann equation with three-phonon, four-phonon and isotope scattering but none by spins, and wave-like tunnelling between branches, on forces from r²SCAN+U", "program": "The DFT code, phono3py 4.13 and FourPhonon 1.3, with our own scripts for the force constants", "known_error": "In our test of r²SCAN near 300 K on 44 crystals that are bonded in three dimensions, it lay typically 13% above single crystals' measured values and 50% above polycrystals', and one in ten was off by a factor of 2. None of those was a metal or a magnet, or held hydrogen."}, "notes": ["The crystal is taken as perfectly ordered, and any mixing of its elements on one kind of site, as in a solid solution, would usually lower the conductivity, and greatly if their masses differ widely.", "The conductivity is a mean over directions, for the perfect lattice as it is at 0 K, whether or not that survives to this temperature.", "The force constants were fitted to the forces in 42 randomly displaced supercells, with Born charges found by perturbation theory with PBEsol+U, on the crystal as relaxed in that, with a U of 3.5 eV on Fe.", "The strongest bonds set the cubic forces' share, which says little of a loosely held atom.", "The carriers' medians are weighted by the heat that each mode carries, and that of the free path needn't be the product of the other two. These medians follow whichever modes still carry the heat, so more scattering can raise them.", "Branches are counted from the lowest at each wavevector.", "The phonons' mesh has 726 wavevectors, and a listed mode's share of the heat is that of all its equivalent wavevectors together. The modes nearest Γ also stand for the longer waves that the mesh misses, so their shares, and those of the lowest frequencies, depend on the mesh.", "Tunnelling between branches is in the conductivity, and is left out of the shares of the heat and of the medians.", "The grains' walls are taken to scatter every phonon. The values by axis within one grain have the bulk crystal's tunnelling.", "An element's sites are numbered in the order in which the structure lists them.", "The heat capacity and the diffusivity too are the vibrations' alone.", "Wavevectors q are in the reciprocal axes of the conventional cell.", "The remaining notes are on the crystal's structure and ground state.", "In our tests on oxides, the gap in r²SCAN with a U missed measured ones by 0.5 eV on average, and was about as often too wide as too narrow.", "r²SCAN+U can choose the wrong magnetic order, or give one to a crystal that really has none."], "caution": "The crystal's structure or ground state is in some doubt; see the notes after the results.", "structure": {"cell": {"a": 3.899, "c": 20.017}, "sites": [["Sr", "2a", 0, 0, 0], ["Sr", "4e", 0, 0, 0.1805], ["Fe", "4e", 0, 0, 0.3977], ["O", "4e", 0, 0, 0.3033], ["O", "8g", 0, 0.5, 0.0843]], "relaxed_in": "r²SCAN+U (U = 2.5 eV on Fe)", "starting_structure": "a calculated one from the Materials Project"}, "values": {"conductivity_W_per_m_K": 5.1, "conductivity_by_axis_W_per_m_K": {"a": 5.6, "b": 5.6, "c": 4.2}, "isotopically_pure_conductivity_W_per_m_K": 5.1, "conductivity_in_100_nm_grains_W_per_m_K": 3.8, "conductivity_by_axis_within_one_100_nm_grain_W_per_m_K": {"a": 4.4, "b": 4.4, "c": 2.8}, "frequency_below_which_heat_is_carried_in_100_nm_grains_cm-1": {"50%": 94, "90%": 351}, "percent_of_heat_by_the_lowest_three_branches_in_100_nm_grains": 50, "lattice_thermal_diffusivity_mm2_per_s": 2.1, "isochoric_heat_capacity_MJ_per_m3_K": 2.49, "heat_carriers": {"median_free_path_nm": 23, "median_speed_km_per_s": 3.3, "median_lifetime_ps": 6.2, "percent_of_heat_capacity_that_carries_half_the_heat": 1.0}, "frequency_below_which_heat_is_carried_cm-1": {"50%": 74, "90%": 318}, "percent_of_heat_by_frequency_cm-1": {"0 to 50": 32, "50 to 100": 34, "100 to 150": 10, "150 to 200": 5, "200 to 250": 3, "250 to 300": 5, "300 to 350": 4, "350 to 400": 2, "400 to 450": 2, "over 450": 3}, "percent_of_heat_by_branch": {"1": 22, "2": 20, "3": 19, "4": 3, "5": 5, "6": 0, "7 to 33": 30}, "modes_that_carry_the_most_heat": [{"branch": 3, "at": "q = (1/11, 0, 1/3)", "equivalent_wavevectors": 8, "frequency_cm-1": 57, "speed_km_per_s": 5.7, "lifetime_ps": 15, "percent_of_heat": 5.2}, {"branch": 3, "at": "q = (1/11, 0, 0)", "equivalent_wavevectors": 4, "frequency_cm-1": 45, "speed_km_per_s": 5.6, "lifetime_ps": 19, "percent_of_heat": 4.0}, {"branch": 3, "at": "q = (0, 0, 1/3)", "equivalent_wavevectors": 2, "frequency_cm-1": 35, "speed_km_per_s": 6.3, "lifetime_ps": 48, "percent_of_heat": 4.0}, {"branch": 2, "at": "q = (1/11, 0, 1/3)", "equivalent_wavevectors": 8, "frequency_cm-1": 39, "speed_km_per_s": 3.9, "lifetime_ps": 19, "percent_of_heat": 3.1}, {"branch": 2, "at": "q = (1/11, 0, 0)", "equivalent_wavevectors": 4, "frequency_cm-1": 34, "speed_km_per_s": 4.2, "lifetime_ps": 25, "percent_of_heat": 3.0}, {"branch": 1, "at": "q = (1/11, 0, 0)", "equivalent_wavevectors": 4, "frequency_cm-1": 26, "speed_km_per_s": 3.4, "lifetime_ps": 36, "percent_of_heat": 2.8}, {"branch": 1, "at": "q = (1/11, 0, 1/3)", "equivalent_wavevectors": 8, "frequency_cm-1": 33, "speed_km_per_s": 3.3, "lifetime_ps": 22, "percent_of_heat": 2.5}, {"branch": 5, "at": "q = (1/11, 0, 2/3)", "equivalent_wavevectors": 8, "frequency_cm-1": 81, "speed_km_per_s": 5.2, "lifetime_ps": 9.3, "percent_of_heat": 2.0}], "heat_capacity_weighted_anharmonic_linewidth_percent_of_frequency": 2.8, "cubic_forces_at_classical_thermal_displacements_percent_of_harmonic": 15, "four_phonon_percent_of_heat_carrying_phonons_scattering": 10, "tunnelling_percent_of_conductivity": 8}, "ground_state": {"method": "r²SCAN+U", "program": "dft", "energy_above_hull_meV_per_atom": 0, "magnetic_order": "antiferromagnetic"}, "notes_on_the_results": {"notes": ["The forces are those of the antiferromagnetic state that was calculated, at 0 K. Its spins then have less symmetry than the crystal, so the fit averages the force constants over their domains, and misses the harmonic forces by 0.8%. Heat that the spins carry is left out, and so is their scattering of phonons. That scattering would lower the lattice's part, above all where the spins are disordered. In our test at 300 K, MnF₂, MnO and MnTe, and NiO and Fe₂O₃ with a U, came out at 0.7 to 1.4 times their measured conductivities, but Cr₂O₃ at 3.4 times.", "The conductivity would be 11% higher without four-phonon scattering, and unchanged in the relaxation-time approximation.", "Our own correction for the longest sound waves, which phono3py's mesh samples poorly, gives 12% of the conductivity.", "Tunnelling isn't calculated again for the mean values without four-phonon scattering, with one isotope of each element and in grains, but is held at 0.43 W/(m K).", "By the fitted force constants, the lowest optical mode at Γ is 86 cm⁻¹, moving the atoms mostly perpendicular to c, with 70% of its kinetic energy on Sr (70% on Sr2) and 21% on Fe; and the lowest mode of the waves that double the cell, at the zone-boundary point q = (0, 0, 1), is 52 cm⁻¹, moving the atoms mostly perpendicular to c, with 56% of its kinetic energy on Sr (30% on Sr1 and 27% on Sr2), 24% on Fe and 19% on O (16% on O2).", "A separate calculation of its harmonic spectrum, by frozen waves, found no imaginary mode at its own wavevectors.", "The remaining notes are on the crystal's structure and ground state.", "Learned potentials relaxed some other structures of this formula and put them higher, and DFT didn't calculate them, so one may still be lower."]}, "run_times": {"this_property": ["Drawing of randomly displaced supercells: 1 s on 4 vCPUs (Intel Xeon).", "r²SCAN+U single point, 46 runs (spin-polarised): from 12 s (66 atoms, 2 k-points) to 2.3 min (110 atoms, 6 k-points) on 16 vCPUs, summing to 27 min.", "PBEsol+U single point (22 atoms, 32 k-points, spin-polarised): 15 s on 4 vCPUs (AMD EPYC).", "PBEsol+U single point (22 atoms, 128 k-points, spin-polarised): 14 s on 16 vCPUs (AMD EPYC).", "PBEsol+U relaxation (22 atoms, 32 k-points, spin-polarised, 6 steps): 12 s on 16 vCPUs (AMD EPYC).", "PBEsol+U single point with band energies, 2 runs (22 atoms, 128 k-points, spin-polarised): 15 s (bands at 28 k-points) and 18 s (bands at 62 k-points) on 16 vCPUs (AMD EPYC).", "PBEsol+U DFPT permittivity and Born charges with their ground state (22 atoms, 75 k-points, 144-point k-mesh for the field's response in a reduced basis, spin-polarised): 3.6 min on 16 vCPUs (AMD EPYC).", "phono3py and FourPhonon, phonon Boltzmann transport with three-phonon scattering and randomly sampled four-phonon processes, after a fit of force constants to given forces (11 atoms, 726 three-phonon q-points): 3.4 min on 16 vCPUs (AMD EPYC).", "Together these used 9.3 vCPU-hours."]}}